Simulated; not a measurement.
{"formula": "Ca2BiO4", "space_group": "Pbam", "property": "Raman spectrum", "method": {"name": "harmonic modes at Γ, from force constants by perturbation theory in r²SCAN", "program": "The DFT code, with our own scripts for the modes and their symmetries", "known_error": "In our tests on 8 metals, half of 23 measured Raman lines were met within 2.1%, but three were 13 to 15% off."}, "notes": ["Only a few kinds of bond are examined in naming a mode's motion, so it may also stretch others.", "The lines' areas aren't calculated.", "The k-points can move a metal's low modes far: in our tests a denser mesh raised one by half in one metal, and made a large imaginary one real in another.", "Wavevectors q are in the reciprocal axes of the conventional cell.", "The vibrations are calculated without spin–orbit coupling, which can shift them with such heavy atoms."], "caution": "Some of these results are doubtful; see the notes after them.", "structure": {"cell": {"a": 5.842, "b": 9.94, "c": 3.448}, "sites": [["Ca", "4g", 0.0688, 0.3187, 0], ["Bi", "2b", 0, 0, 0.5], ["O", "4g", 0.2413, 0.0442, 0], ["O", "4h", 0.1461, 0.7949, 0.5]], "relaxed_in": "r²SCAN", "starting_structure": "a calculated one from the Alexandria database"}, "values": {"lines_allowed_by_symmetry": 18, "strongest_line_cm-1": null, "strongest_line_percent_of_area": null, "strongest_line_efficiency_1e-9_per_cm_per_sr": null, "total_efficiency_1e-9_per_cm_per_sr": null, "lines": [{"frequency_cm-1": 127, "symmetry": "B2g", "kinetic_energy_and_motion": "Ca 81%, O 19%"}, {"frequency_cm-1": 138, "symmetry": "B1g", "kinetic_energy_and_motion": "O 66%, Ca 34%"}, {"frequency_cm-1": 143, "symmetry": "Ag", "kinetic_energy_and_motion": "Ca 67%, O 33%"}, {"frequency_cm-1": 164, "symmetry": "B3g", "kinetic_energy_and_motion": "Ca 100%"}, {"frequency_cm-1": 187, "symmetry": "Ag", "kinetic_energy_and_motion": "Ca 61%, O 39%"}, {"frequency_cm-1": 214, "symmetry": "B1g", "kinetic_energy_and_motion": "Ca 59%, O 41%"}, {"frequency_cm-1": 247, "symmetry": "Ag", "kinetic_energy_and_motion": "Ca 56%, O 44%; stretches Ca–O"}, {"frequency_cm-1": 250, "symmetry": "B1g", "kinetic_energy_and_motion": "O 81%, Ca 19%; stretches Ca–O"}, {"frequency_cm-1": 299, "symmetry": "B3g", "kinetic_energy_and_motion": "O 100%; stretches Ca–O"}, {"frequency_cm-1": 315, "symmetry": "B1g", "kinetic_energy_and_motion": "Ca 83%, O 17%; stretches Ca–O"}, {"frequency_cm-1": 325, "symmetry": "B2g", "kinetic_energy_and_motion": "O 81%, Ca 19%; stretches Ca–O"}, {"frequency_cm-1": 325, "symmetry": "Ag", "kinetic_energy_and_motion": "O 85%; stretches Ca–O"}, {"frequency_cm-1": 366, "symmetry": "B2g", "kinetic_energy_and_motion": "O 100%; stretches Bi–O"}, {"frequency_cm-1": 370, "symmetry": "B3g", "kinetic_energy_and_motion": "O 100%; stretches Bi–O"}, {"frequency_cm-1": 414, "symmetry": "Ag", "kinetic_energy_and_motion": "O 99%; stretches Bi–O"}, {"frequency_cm-1": 437, "symmetry": "B1g", "kinetic_energy_and_motion": "O 99%; stretches Ca–O"}, {"frequency_cm-1": 481, "symmetry": "B1g", "kinetic_energy_and_motion": "O 97%; stretches Bi–O and Ca–O"}, {"frequency_cm-1": 497, "symmetry": "Ag", "kinetic_energy_and_motion": "O 100%; stretches Bi–O"}], "optical_modes_by_where_symmetry_allows_them": {"Raman": "6Ag + 6B1g + 3B2g + 3B3g", "infrared": "3B1u + 7B2u + 7B3u", "neither Raman nor infrared": "4Au"}}, "ground_state": {"method": "r²SCAN", "program": "dft", "energy_above_hull_meV_per_atom": 42, "magnetic_order": "none"}, "notes_on_the_results": {"notes": ["In r²SCAN the crystal has no gap, so any laser would be in resonance.", "Its harmonic spectrum, by frozen waves, has a mode of 443i cm⁻¹ at q = (0, 0, 1/2), so the crystal may distort at 0 K, and all of this is for the undistorted structure.", "The remaining notes are on the crystal's structure and ground state.", "By the formula's charges, its Bi has a partly filled s shell, so in the real crystal those ions may split into two valences and open a gap. In our tests BaBiO₃, SrBiO₃ and BiO₂ were metals with one Bi site, but had gaps in lower forms with two."]}, "run_times": {"this_property": ["r²SCAN DFPT Γ-point phonons with their ground state (14 atoms, 448 k-points): 14 min on 16 vCPUs (AMD EPYC)."]}}